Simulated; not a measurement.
{"step": "cyclo[CCHCHCHCH]* → cyclo[CCCHCHCH]* + H*", "face": "γ-TiAl(110)", "about": "Part of a network of reactions for the thermal atomic layer deposition of TiAl on itself. The slab was cut from the crystal at rev-vdW-DF2's lattice (a = 2.808, c = 4.064 Å), and is 8.4 Å thick, with its lowest 57% of atoms held and Al outermost. Its indices are those of the usual four-atom cell, whose a is √2 times that one. In rev-vdW-DF2 it had the lowest surface energy, by only 1 to 3%, of 8 endings of 5 low-index faces that aren't polar, each in its smallest cell, at chemical potentials midway between those of the film's equilibria with its two neighbouring solids. In rev-vdW-DF2's tests of this slab with Cl, CO and an adatom, a finer k-mesh than the energies' moved an energy of adsorption by up to 0.02 eV (1.3%), a wider cell (where the site was the same) by 0.02 eV (1.4%), and more held layers by 0.09 eV (6.0%), where the percentages are of those energies' mean size. The film is taken to be this form of the crystal, though it may grow in another, or be amorphous. The clean slab has no moment in rev-vdW-DF2, but r²SCAN+rVV10 has a magnetic state that is 5 meV an atom lower, which isn't used.", "method": "Plane-wave PAW DFT in our DFT code. rev-vdW-DF2 made the structures and vibrations, from starts that learned potentials proposed, and r²SCAN+rVV10, optB88-vdW and RPBE are single points on those structures. optB88-vdW is close kin to rev-vdW-DF2, so their agreement shows little, and RPBE has no dispersion, so it binds large fragments too weakly. A star marks what is adsorbed. Each fragment is alone in its cell on a clean face, where a film that grows is crowded and rough. Energies are electronic, with no zero-point energy unless they say so. The slab is Al48Ti36, with its lowest 48 atoms held, in a cell of 1.37 nm² by 25 Å, with a dipole correction. Its k-mesh is 2×2 shifted for structures and 3×3 for energies, which are extrapolated from a Gaussian smearing of 0.2 eV. Each energy had a search for lower electronic states. rev-vdW-DF2's also tested for a magnet, and the other methods have spin only where it found one. Wavenumbers are with the slab held still, so by the reduced mass the stretch of a bond to one of its atoms is too low, by up to about half where that atom is much the lighter. Reactants and products are each at their lowest found, and apart, from runs that aren't among those timed here. Atoms count as bonded within 1.22 times the sum of their covalent radii plus 0.1 Å, and hollows of different stacking aren't told apart.", "search": "The learned potential PET-MAD began 18 scans and 40 guesses with the bonds half made, and refined the lowest, which it also tried at 24 other places. Another learned potential climbed from 32 copies of the lowest tops. DFT tried 1 of the lowest paths, and a lower one may exist. Moves between sites and conformers are taken to be faster than the step. One calculator jumped between all these structures, which is the likely cause of any warning on its trajectory's energy.", "known_errors": ["Against 15 barriers of small molecules on Ru, Rh, Ir and NiAl, derived from measurements (three are those of functionals that match molecular beams, one of them RPBE), the mean absolute error was 0.41 eV (46% of the mean size) in rev-vdW-DF2, 0.50 (55%) in r²SCAN+rVV10, 0.35 (39%) in optB88-vdW and 0.16 (18%) in RPBE. On average rev-vdW-DF2 put the 7 from the gas 0.56 eV (77%) too low, the 5 splittings on the surface 0.29 eV (31%) too low and the 3 recombinations 0.28 eV (22%) too high. In rev-vdW-DF2, 29 differences between them of over 0.2 eV (0.87 on average) were 58% off, and 86% had the right sign. So rev-vdW-DF2 missed our pass mark (0.2 eV and 25%, with differences under 50% off and 85% right in sign). RPBE met it. Trends between faces are barely tested. No measured case had a halogen, a precursor or a large ligand, or was on Mo or a silicide.", "A random 162 steps were searched again on PET-MAD alone, about three times as hard and from another seed. In rev-vdW-DF2 its top was over 0.1 eV lower (about 14% of a typical barrier) in 24, and that much higher in 11. Only 10 of the lower ones were converged saddles that lead to the products, and those were at most 0.5 eV lower.", "As a test of the program alone, VASP made r²SCAN+rVV10 single points on the same structures for 1099 steps of smaller fragments without spin. Its barriers differed from our DFT code's by a mean 0.004 eV (0.6% of their mean size), and by at most 0.03."], "outcome": "The top is a saddle that was converged on DFT's forces, with a negative curvature along its mode. DFT relaxations from its two sides gave the structures before and after it. Those could stop at 0.05 eV/Å, so either may be a shelf and no true minimum.", "top_above_the_reactants_eV": {"rev-vdW-DF2": 0.11, "r²SCAN+rVV10": 0.1, "optB88-vdW": 0.13, "RPBE": 0.13, "range": "0.03 eV, 26% of their mean size (0.03 eV without RPBE)"}, "reaction_energy_eV": {"rev-vdW-DF2": -1.07, "r²SCAN+rVV10": -1.14, "optB88-vdW": -1.06, "RPBE": -0.97, "range": "0.17 eV, 16% of their mean size (0.08 eV without RPBE)", "signs": "agree"}, "rates": {"about": "By transition-state theory, at kT/h over the highest in free energy of the top and the two sides, with no tunnelling, diffusion or count of equivalent paths. Where two fragments meet, a constant is per site, and is to be multiplied by both coverages. The adsorbate's atoms vibrate harmonically on a rigid slab, with imaginary modes and those under 50 cm⁻¹ raised to that, which understates the entropy of what is loosely bound.", "°C": [200, 300, 400], "forward": {"rev-vdW-DF2_zero_point_change_to_the_top_eV": -0.12, "rev-vdW-DF2_prefactor_over_the_top_at_300_°C_per_s": "1.1e+13", "log10_rate_constant_per_s": {"rev-vdW-DF2": [13.0, 13.1, 13.1], "r²SCAN+rVV10": [13.0, 13.1, 13.1], "optB88-vdW": [12.8, 12.9, 13.0], "RPBE": [12.8, 12.9, 13.0], "range": [0.2, 0.2, 0.1], "range_without_RPBE": [0.2, 0.2, 0.1]}}, "backward": {"rev-vdW-DF2_zero_point_change_to_the_top_eV": -0.05, "rev-vdW-DF2_prefactor_over_the_top_at_300_°C_per_s": "2.4e+12", "log10_rate_constant_per_s": {"rev-vdW-DF2": [0.3, 2.4, 4.0], "r²SCAN+rVV10": [-0.5, 1.8, 3.4], "optB88-vdW": [0.2, 2.3, 3.8], "RPBE": [1.1, 3.1, 4.5], "range": [1.6, 1.3, 1.1], "range_without_RPBE": [0.8, 0.6, 0.6]}}}, "in_rev-vdW-DF2": {"apart": {"cyclo[CCHCHCHCH]*": "C to 2 Al and 1 Ti; C to 1 Al; C to 1 Al and 2 Ti; H to 1 Ti", "cyclo[CCCHCHCH]*": "C to 2 Al and 2 Ti (×2)", "H*": "H to 1 Al and 2 Ti"}, "along_the_path": {"before": {"eV_against_the_top_on_the_structures_mesh": -0.12, "parting_C8–H9_Å": 1.19, "bonded": "C to 2 Al and 1 Ti; C to 1 Al; C to 1 Al and 2 Ti; H to 1 Ti"}, "top": {"eV_against_the_top_on_the_structures_mesh": 0.0, "parting_C8–H9_Å": 1.51, "bonded": "C to 2 Al and 1 Ti; C to 1 Al; C to 2 Al and 2 Ti; H to 1 Al and 1 Ti"}, "after": {"eV_against_the_top_on_the_structures_mesh": -1.05, "parting_C8–H9_Å": 2.88, "bonded": "C to 2 Al and 1 Ti; C to 1 Al; C to 2 Al and 2 Ti; H to 1 Al and 2 Ti"}}, "at_the_top": {"bonds_to_the_slab_Å": {"C1–Al(s)": [2.08, 2.14], "C1–Ti(s)": [2.34], "C6–Al(s)": [2.12], "C8–Ti(s)": [2.28, 2.28], "C8–Al(s)": [2.29, 2.51], "H9–Ti(s)": [1.86], "H9–Al(s)": [2.03]}, "own_bonds_Å": {"C1–C2": 1.47, "C2–H3": 1.09, "C2–C4": 1.37, "C4–H5": 1.09, "C4–C6": 1.45, "C6–H7": 1.1, "C1–C8": 1.5, "C6–C8": 1.5}, "bader_charge_e": -2.79, "bader_charges_e": {"C1": -1.19, "C2": -0.06, "H3": 0.02, "C4": -0.04, "H5": 0.04, "C6": -0.44, "H7": 0.03, "C8": -0.73, "H9": -0.43}, "work_function_eV": {"clean": 4.29, "with_it": 4.05}, "d_band_centre_of_the_bonded_atoms_when_clean_eV": 1.13, "largest_move_of_a_slab_atom_Å": 0.49, "wavenumbers_cm-1": "860i 125 163 224 248 264 355 563 577 680 733 748 778 813 877 912 995 1035 1075 1100 1227 1305 1336 1470 3018 3083 3114", "structure_Å": "C1 0.00 0.00 0.88; C2 0.35 -0.44 2.23; H3 -0.12 -1.29 2.73; C4 1.34 0.34 2.75; H5 1.78 0.23 3.74; C6 1.72 1.35 1.80; H7 1.96 2.36 2.15; C8 0.89 1.17 0.57; H9 0.14 2.47 0.43; Ti(s) 0.97 -0.22 -1.24; Al(s) -1.11 -1.58 -0.06; Al(s) -1.60 1.15 0.21; Al(s) 3.15 1.12 0.24; Ti(s) 0.93 2.52 -1.26; Al(s) -1.20 3.92 -0.02"}}, "run_times": ["a search for a fragment's poses with the learned potential PET-MAD (93 atoms): 1,360 s on 16 vCPUs (Intel Xeon).", "a search for a step's saddles with the learned potential PET-MAD (93 atoms): 1,426 s on 16 vCPUs (AMD EPYC).", "rev-vdW-DF2 search for a saddle and its ends in our DFT code, with the learned potential PET-MAD choosing the steps (93 atoms): 317 s on 16 vCPUs (AMD EPYC).", "rev-vdW-DF2 relaxation of a slab in our DFT code (84 atoms): 24 s on 16 vCPUs (AMD EPYC).", "rev-vdW-DF2 single point on a slab in our DFT code, with a search for lower electronic states, 3 runs (84 to 93 atoms): 22 to 330 s each on 16 vCPUs (AMD EPYC).", "r²SCAN+rVV10 single point on a slab in our DFT code, with a search for lower electronic states, 2 runs (84 to 93 atoms): 85 to 148 s each on 16 vCPUs (AMD EPYC).", "optB88-vdW single point on a slab in our DFT code, with a search for lower electronic states, 2 runs (84 to 93 atoms): 35 to 85 s each on 16 vCPUs (AMD EPYC, Intel Xeon).", "RPBE single point on a slab in our DFT code, with a search for lower electronic states, 2 runs (84 to 93 atoms): 26 to 80 s each on 16 vCPUs (AMD EPYC, Intel Xeon).", "searches for saddles and their ends with a learned potential, and not DFT (93 atoms): 23 s on one shared H100.", "rev-vdW-DF2 force constants of an adsorbate by finite differences in our DFT code, 2 runs (93 atoms): 781 to 931 s each on 16 vCPUs (Intel Xeon)."]}